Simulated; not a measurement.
{"formula": "SrAu2ZnIn", "space_group": "I-4m2", "property": "optical response and colour of a metal", "method": {"name": "r²SCAN", "program": "dft", "known_error": "In our tests on 21 metals, its reflectance near 633 nm missed the measured one by 4 percentage points in the median, but by 19 to 28 in copper, TiN and AuAl₂, and in an earlier test by 38 in VN."}, "notes": ["The spectrum is that of independent particles, without local fields or spin–orbit coupling. The free electrons' damping isn't calculated, but taken as 0.1 eV. The transitions between bands are smeared by 0.1 eV, and their lifetimes, which would smooth peaks and dips, are left out.", "A reflectance is a flat surface's at normal incidence, and the colour is that of its mirror reflection in daylight. They and ε are means over polarisations. The film is free-standing and has that mean ε, and the sunlight is AM1.5G. The sphere is far smaller than the wavelength, and a value for a range is a mean over photon energy. The dip is the lowest clear local minimum from 390 to 750 nm, and its place is only rough.", "r²SCAN puts the filled d bands of Au too high, so any transitions from them begin too low, in a true metal by some tenths of an eV.", "The lowest plasmon is taken as the first energy at which ε₁ rises through zero with an ε₂ under 2, or under 5 if that zero is sharp. The strongest peak of energy loss can lie far higher. Over 8 eV ε₁ often grazes zero, so the plasmon can be many eV wide, and another zero could have counted. Its energy hasn't been tested against measurement."], "structure": {"cell": {"a": 4.34, "c": 12.255}, "sites": [["Sr", "2a", 0, 0, 0], ["Au", "4e", 0, 0, 0.3871], ["Zn", "2c", 0, 0.5, 0.25], ["In", "2d", 0, 0.5, 0.75]], "relaxed_in": "r²SCAN", "starting_structure": "a calculated one from the Alexandria database"}, "values": {"unscreened_plasma_energy_of_free_electrons_eV": 5.95, "least_unscreened_plasma_energy_over_polarisations_eV": 5.12, "polarisation_of_plasmon_and_onset": "across c", "lowest_plasmon_eV": 10.29, "interband_onset_eV": null, "reflectance_percent": {"450 nm": 63, "550 nm": 69, "633 nm": 71, "650 nm": 70}, "permittivity_at_633_nm": {"ε1": -14, "ε2": 16}, "dip_in_reflectance": {"wavelength_nm": 720, "reflectance_percent": 67}, "interband_ε2": {"0.5 eV": 55, "0.75 eV": 30, "1 eV": 34, "1.25 eV": 22, "1.5 eV": 19, "2 eV": 15, "3 eV": 4.9, "5 eV": 5.3}, "plasmonic_quality_−ε1/ε2_at_633_nm": 0.85, "colour_CIELAB": {"L*": 87, "a*": 0, "b*": 5, "C*": 5}, "sunlight_absorbed_by_an_opaque_piece_percent": 28, "daylight_through_a_10_nm_film_percent": 32, "width_of_hyperbolic_range_eV": 0.0, "absorption_of_a_small_sphere_in_water_um2_per_um3": {"400 to 700 nm": 28, "700 to 1350 nm": 4.6}, "mean_interband_ε2_from_800_to_2500_nm": 29}, "ground_state": {"method": "r²SCAN", "program": "dft", "energy_above_hull_meV_per_atom": 22, "magnetic_order": "none"}, "notes_on_the_results": {"notes": ["The free electrons' plasma energy is 5.95 eV (6.3 across c and 5.1 along c). The plasmon is given for light polarised across c, where the crystal conducts best. That polarisation's ε₁ first rises through zero at 7.23 eV, but with an ε₂ of 2.3 that is too damped to count as a plasmon. With such a loss a zero counts only if its width is under a fifth of its energy, and this one's width is 4.09 eV. The lowest zero that is sharp, or has little loss, is the plasmon at 10.29 eV. By axis, the lowest plasmons are: none under 8 eV (a zero at 7.23 eV is too damped) across c and 7.63 eV (a zero at 0.88 eV is too damped) along c.", "For light polarised across c, the ε₂ of the transitions between bands is already over 1 at 0.3 eV, the lowest energy that is looked at, so no onset is given. A clear window, in which it stays under 1 just above the plasmon, is looked for only where the plasmon lies under 5 eV.", "The absorption of a small sphere of it in water has no strong, clear peak between 0.5 and 5 eV, but rises to 80 μm² per μm³ by 5 eV. The sphere's plasmon needs ε₁ near −3.5 and a small ε₂.", "From 7.23 eV to 7.50 eV, ε₁ is negative for one polarisation and positive for another, and that is the widest of several such stretches. But to count as hyperbolic it has to be larger in size than ε₂ in both, and no such range is 0.05 eV wide. Within that stretch it comes nearest at 7.36 eV, where ε is 0.08 + 2.4i across c and −0.27 + 1.3i along c."]}, "run_times": {"this_property": ["r²SCAN single point with independent-particle optics (5 atoms, 512 k-points, 77 bands, k·p interpolation between the k-points): 62 s on 4 vCPUs (AMD EPYC)."]}}